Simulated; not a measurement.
{"material": "amorphous Ga₀.₆Zr₀.₄O₁.₇ on Si₃Ge", "family": "amorphous insulators on silicon, germanium and other cubic channels", "design": {"channel": "Si3Ge", "host": "Ga", "guest": "Zr", "share": 0.4, "nitrogen": 0}, "what": "one periodic stack of amorphous Ga₀.₆Zr₀.₄O₁.₇ and Si₃Ge(001), with two interfaces", "formula": "Ga28Zr19Ge24O96Si64", "method": "A stack is periodic, with two abrupt interfaces on Si₃Ge(001), and has no native oxide, interlayer, hydrogen or fixed charge. The insulator has just enough extra anions to take the electrons of the faces' cut bonds. The channel is an unstrained, ordered cell of eight atoms, and not a random alloy. The insulator was melted and quenched between the faces by the learned potential PET-MAD, with every mass set to 25 u, under restraints that keep the channel whole, its back bonds free of anions, the anions apart and the film unpolarised. Then r²SCAN relaxed it for up to about eight steps at one k-point, with the channel's inner planes held, and lined up the two sides by the potentials at their atoms. The insulator's edges are medians over 6 cells of the glass alone, which PET-MAD quenched and r²SCAN relaxed. They are from PBE0 with 1/ε∞ of exact exchange, in one snapshot of PET-MAD's zero-point and 300 K vibrations. The channel's edges are HSE06's at r²SCAN's lattice, with the valence edge raised as spin–orbit coupling raises r²SCAN's. The code is our DFT code, but for the channel's lattice and spin–orbit shift and the glass's ε∞, which are VASP's.", "check_against_measurements": {"summary": "This method failed its check, against internal photoemission from one group on 12 channels and photoemission from seven groups on silicon. Between channels, a change in the insulator's conduction edge over the channel's valence edge was 0.68 eV off (root mean square), where 0.5 was allowed and predicting no change gives 0.70. A change of insulator was 0.69 eV off for electrons, against 0.64, and 0.87 for holes, against 0.92. Without silica, both were about twice as far off as predicting no change. Against internal photoemission, the conduction edges of insulators other than silica lay 0.5 eV too low on silicon, on average, and 0.5 eV too high on germanium. Barriers for holes were 0.7 eV too high on average, and Al₂O₃'s and HfO₂'s on silicon 0.9 to 2.3 eV too high. Nine of the alloy channels weren't compared, SiGe among them. The channel's gap, which the barrier for electrons subtracts, is unchecked, as are the density, the permittivity and the bonds.", "properties": {}}, "caveats": ["The potential feels no long-range field, and it sets where the ions near the interface end up, and so the interface's dipole. Melting eight pairs again in r²SCAN moved their mean barriers by up to 0.7 eV, and the standard errors leave that out.", "A stack has a gap if r²SCAN gives it over 0.3 eV at its one k-point. The others are averaged in, and the mean is unsound if they are the majority.", "By our own rule, a cell is partly crystallised if its cations' strongest Bragg peak is over half a perfect crystal's. Glassy ones have 0.15 to 0.4 of it, and some lie between.", "The hybrid's gaps of these glasses can miss those of real films by about 2 eV either way. Silica's is 9.9 eV against a measured 8.9 (Afanas'ev and Stesmans, 2000)."], "this_stack": {"electron_barrier_ev": 0.491, "hole_barrier_ev": 3.884, "r2scan_gap_at_one_k_point_ev": 0.512}, "mean_of_all_stacks": {"electron_barrier_ev": 0.639, "hole_barrier_ev": 3.735, "percent_with_a_gap": 90.0}, "partly_crystallised": false, "strongest_bragg_peak_of_the_cations": 0.198, "mean_atom_of_the_channel_faces": {"bonds_to_insulator_anions": 2.125, "bonds_to_insulator_cations": 0.0, "bonds_along_the_face": 0.0, "share_with_under_four_bonds": 0.0}, "largest_force_left_ev_angstrom": 0.214, "quench_ps": 13.8, "structure_from_learned_potential": {"lattice_angstrom": [[10.99, 0.0, 0.0], [0.0, 10.99, 0.0], [0.0, 0.0, 32.822]], "sites_fractional": [["Si", 0.0154, 0.0247, 0.421], ["Si", 0.244, 0.1985, 0.4173], ["Si", 0.0337, 0.5125, 0.4153], ["Si", 0.2051, 0.7275, 0.4374], ["Si", 0.5342, 0.0038, 0.4206], ["Si", 0.7165, 0.2293, 0.4203], ["Si", 0.5266, 0.5306, 0.4159], ["Si", 0.7549, 0.7123, 0.4219], ["Ge", 0.1383, 0.3589, 0.3788], ["Si", 0.386, 0.102, 0.3759], ["Ge", 0.1239, 0.8683, 0.3829], ["Si", 0.3783, 0.6485, 0.381], ["Ge", 0.6163, 0.3703, 0.3762], ["Si", 0.8764, 0.1345, 0.38], ["Ge", 0.642, 0.8626, 0.3799], ["Si", 0.8895, 0.6194, 0.375], ["Si", 0.0, 0.2514, 0.3356], ["Ge", 0.2475, 0.9895, 0.3354], ["Si", 0.0024, 0.7533, 0.3351], ["Ge", 0.2611, 0.5046, 0.3378], ["Si", 0.4934, 0.2444, 0.3345], ["Ge", 0.7573, 0.0015, 0.3365], ["Si", 0.5038, 0.7527, 0.3355], ["Ge", 0.7513, 0.4973, 0.3349], ["Si", 0.1236, 0.1264, 0.293], ["Si", 0.3764, 0.3736, 0.293], ["Si", 0.1236, 0.6264, 0.293], ["Si", 0.3764, 0.8736, 0.293], ["Si", 0.6236, 0.1264, 0.293], ["Si", 0.8764, 0.3736, 0.293], ["Si", 0.6236, 0.6264, 0.293], ["Si", 0.8764, 0.8736, 0.293], ["Si", 0.9986, 0.0014, 0.252], ["Si", 0.2514, 0.2486, 0.252], ["Si", 0.9986, 0.5014, 0.252], ["Si", 0.2514, 0.7486, 0.252], ["Si", 0.4986, 0.0014, 0.252], ["Si", 0.7514, 0.2486, 0.252], ["Si", 0.4986, 0.5014, 0.252], ["Si", 0.7514, 0.7486, 0.252], ["Ge", 0.1236, 0.3736, 0.2102], ["Si", 0.3764, 0.1264, 0.2102], ["Ge", 0.1236, 0.8736, 0.2102], ["Si", 0.3764, 0.6264, 0.2102], ["Ge", 0.6236, 0.3736, 0.2102], ["Si", 0.8764, 0.1264, 0.2102], ["Ge", 0.6236, 0.8736, 0.2102], ["Si", 0.8764, 0.6264, 0.2102], ["Si", 0.9986, 0.2486, 0.1674], ["Ge", 0.2514, 0.0014, 0.1674], ["Si", 0.9986, 0.7486, 0.1674], ["Ge", 0.2514, 0.5014, 0.1674], ["Si", 0.4986, 0.2486, 0.1674], ["Ge", 0.7514, 0.0014, 0.1674], ["Si", 0.4986, 0.7486, 0.1674], ["Ge", 0.7514, 0.5014, 0.1674], ["Si", 0.1236, 0.1264, 0.1256], ["Si", 0.3764, 0.3736, 0.1256], ["Si", 0.1236, 0.6264, 0.1256], ["Si", 0.3764, 0.8736, 0.1256], ["Si", 0.6236, 0.1264, 0.1256], ["Si", 0.8764, 0.3736, 0.1256], ["Si", 0.6236, 0.6264, 0.1256], ["Si", 0.8764, 0.8736, 0.1256], ["Si", 0.0071, 0.9941, 0.0865], ["Si", 0.2514, 0.2496, 0.0859], ["Si", 0.9926, 0.5058, 0.0823], ["Si", 0.2544, 0.7469, 0.0831], ["Si", 0.501, 0.0013, 0.0834], ["Si", 0.749, 0.2524, 0.0827], ["Si", 0.4967, 0.503, 0.0838], ["Si", 0.7492, 0.7505, 0.0833], ["Ge", 0.1192, 0.3683, 0.0449], ["Si", 0.3838, 0.1382, 0.0435], ["Ge", 0.1306, 0.8748, 0.0407], ["Si", 0.3902, 0.6391, 0.0406], ["Ge", 0.6184, 0.3799, 0.0387], ["Si", 0.8839, 0.1189, 0.0481], ["Ge", 0.6074, 0.8595, 0.0403], ["Si", 0.8765, 0.6395, 0.0375], ["Si", 0.0233, 0.2141, 0.0054], ["Ge", 0.2522, 0.0273, 0.9994], ["Si", 0.9899, 0.7829, 0.9949], ["Ge", 0.2646, 0.4855, 0.0065], ["Si", 0.4712, 0.2769, 0.9958], ["Ge", 0.7694, 0.9806, 0.0058], ["Si", 0.5065, 0.7558, 0.9775], ["Ge", 0.7143, 0.5404, 0.9964], ["O", 0.3781, 0.4793, 0.8126], ["Ga", 0.717, 0.3327, 0.6423], ["O", 0.7668, 0.3015, 0.8873], ["O", 0.2237, 0.8073, 0.8937], ["Ga", 0.1634, 0.0272, 0.6457], ["O", 0.8846, 0.8819, 0.9826], ["Ga", 0.4287, 0.3028, 0.9005], ["O", 0.4234, 0.8525, 0.6165], ["O", 0.4966, 0.1747, 0.872], ["Zr", 0.7969, 0.4695, 0.4837], ["O", 0.9321, 0.2606, 0.97], ["Ga", 0.8308, 0.6653, 0.7438], ["O", 0.7166, 0.8757, 0.6369], ["O", 0.0973, 0.0057, 0.7204], ["O", 0.4869, 0.115, 0.5806], ["O", 0.7607, 0.2275, 0.5866], ["Ga", 0.2458, 0.2464, 0.7133], ["O", 0.335, 0.3975, 0.7107], ["O", 0.2054, 0.9717, 0.7945], ["Ga", 0.011, 0.8143, 0.5983], ["O", 0.7326, 0.8072, 0.8536], ["Ga", 0.2736, 0.7598, 0.6388], ["O", 0.0722, 0.7372, 0.9576], ["Zr", 0.127, 0.8781, 0.8427], ["O", 0.817, 0.738, 0.4671], ["Ga", 0.7578, 0.8684, 0.6895], ["Ga", 0.0842, 0.4328, 0.5349], ["Ga", 0.3778, 0.9713, 0.5795], ["O", 0.9654, 0.7981, 0.8626], ["Zr", 0.2656, 0.9319, 0.7391], ["O", 0.0561, 0.3132, 0.5798], ["O", 0.5616, 0.8787, 0.9551], ["Zr", 0.582, 0.5315, 0.8179], ["Zr", 0.1166, 0.4455, 0.9062], ["O", 0.0956, 0.773, 0.472], ["Ga", 0.3005, 0.4772, 0.6601], ["O", 0.1096, 0.2796, 0.743], ["O", 0.3058, 0.7247, 0.4754], ["O", 0.4698, 0.1458, 0.6683], ["O", 0.1279, 0.4515, 0.654], ["O", 0.2392, 0.5698, 0.8885], ["Ga", 0.7466, 0.1678, 0.7286], ["Zr", 0.9793, 0.5726, 0.6543], ["O", 0.9786, 0.5057, 0.87], ["O", 0.637, 0.3596, 0.8157], ["O", 0.9521, 0.6818, 0.7866], ["O", 0.7029, 0.285, 0.6935], ["O", 0.3724, 0.7344, 0.957], ["Zr", 0.5965, 0.7967, 0.6036], ["O", 0.4841, 0.6719, 0.8491], ["O", 0.7467, 0.3121, 0.461], ["Zr", 0.6374, 0.1882, 0.8298], ["Zr", 0.9169, 0.3176, 0.8399], ["Ga", 0.599, 0.2364, 0.5702], ["O", 0.696, 0.5252, 0.5292], ["O", 0.4703, 0.9273, 0.8815], ["O", 0.1611, 0.7805, 0.736], ["O", 0.3346, 0.2276, 0.4555], ["O", 0.1112, 0.6967, 0.6628], ["Zr", 0.0436, 0.1036, 0.7711], ["Ga", 0.3948, 0.1917, 0.6224], ["O", 0.7186, 0.5532, 0.8644], ["Ga", 0.5445, 0.7687, 0.7512], ["O", 0.3332, 0.889, 0.5334], ["Zr", 0.3814, 0.3581, 0.4919], ["O", 0.9354, 0.0388, 0.901], ["O", 0.7236, 0.077, 0.9614], ["O", 0.2575, 0.3083, 0.8938], ["O", 0.0745, 0.2186, 0.8231], ["Ga", 0.1141, 0.6741, 0.7741], ["O", 0.9405, 0.9803, 0.4609], ["O", 0.1548, 0.5906, 0.428], ["O", 0.3434, 0.0185, 0.9525], ["O", 0.6576, 0.5973, 0.4364], ["O", 0.6229, 0.1195, 0.4344], ["O", 0.9808, 0.9744, 0.8129], ["O", 0.0216, 0.2788, 0.8955], ["Zr", 0.8471, 0.9606, 0.8557], ["O", 0.3305, 0.1159, 0.7348], ["O", 0.9256, 0.4138, 0.7911], ["O", 0.1226, 0.5896, 0.5443], ["O", 0.4474, 0.6331, 0.5379], ["O", 0.478, 0.6129, 0.7591], ["O", 0.8597, 0.4188, 0.6287], ["O", 0.5788, 0.3607, 0.6111], ["Ga", 0.8861, 0.3367, 0.5795], ["O", 0.9294, 0.5395, 0.7154], ["Ga", 0.0595, 0.8417, 0.6912], ["O", 0.7296, 0.6192, 0.7907], ["O", 0.1701, 0.525, 0.7584], ["O", 0.9168, 0.6864, 0.6137], ["Ga", 0.3251, 0.6159, 0.8433], ["O", 0.4951, 0.9223, 0.4598], ["O", 0.2427, 0.8998, 0.6723], ["O", 0.6193, 0.6221, 0.6089], ["O", 0.5046, 0.2201, 0.9501], ["O", 0.915, 0.408, 0.5295], ["O", 0.894, 0.1557, 0.7483], ["O", 0.2227, 0.3785, 0.514], ["Ga", 0.3162, 0.9382, 0.9051], ["O", 0.6087, 0.1527, 0.7671], ["Zr", 0.5602, 0.0394, 0.9247], ["O", 0.2686, 0.0785, 0.6041], ["O", 0.7642, 0.4676, 0.9517], ["Zr", 0.5132, 0.0671, 0.7186], ["O", 0.6925, 0.0495, 0.8813], ["O", 0.6022, 0.6426, 0.9736], ["O", 0.1778, 0.5228, 0.9601], ["O", 0.1302, 0.1306, 0.9846], ["Zr", 0.4672, 0.7991, 0.5048], ["O", 0.6937, 0.0148, 0.7083], ["O", 0.2102, 0.7196, 0.8181], ["Ga", 0.1499, 0.308, 0.6245], ["O", 0.9575, 0.4905, 0.457], ["O", 0.461, 0.4777, 0.4566], ["O", 0.3675, 0.3765, 0.9827], ["O", 0.2002, 0.031, 0.8757], ["O", 0.0043, 0.8332, 0.5403], ["O", 0.1835, 0.7979, 0.5914], ["O", 0.1662, 0.1901, 0.6645], ["Ga", 0.9427, 0.8347, 0.4864], ["Ga", 0.0288, 0.4273, 0.7483], ["Ga", 0.6807, 0.4442, 0.9054], ["Zr", 0.8568, 0.6549, 0.8417], ["Zr", 0.5574, 0.5172, 0.5657], ["O", 0.3182, 0.3433, 0.6211], ["O", 0.5499, 0.873, 0.7945], ["O", 0.8212, 0.1549, 0.828], ["Zr", 0.8471, 0.1751, 0.925], ["O", 0.686, 0.7436, 0.7212], ["O", 0.5904, 0.8503, 0.5455], ["O", 0.0203, 0.9369, 0.6394], ["O", 0.5196, 0.4371, 0.8916], ["O", 0.1304, 0.1145, 0.4341], ["O", 0.4491, 0.8926, 0.7228], ["O", 0.5137, 0.3358, 0.5343], ["Ga", 0.1533, 0.1872, 0.8722], ["Ga", 0.344, 0.504, 0.7573], ["Ga", 0.5599, 0.8238, 0.8467], ["O", 0.3612, 0.622, 0.6493], ["Zr", 0.181, 0.7483, 0.5296], ["Ga", 0.2223, 0.6883, 0.9356], ["O", 0.9027, 0.7959, 0.707]]}, "structure_after_r2scan": {"lattice_angstrom": [[10.99, 0.0, 0.0], [0.0, 10.99, 0.0], [0.0, 0.0, 32.822]], "sites_fractional": [["Si", 0.0063, 0.0241, 0.4189], ["Si", 0.2364, 0.1942, 0.4163], ["Si", 0.0343, 0.5125, 0.4183], ["Si", 0.2062, 0.7333, 0.4349], ["Si", 0.535, 0.0145, 0.4201], ["Si", 0.7165, 0.2404, 0.4187], ["Si", 0.5185, 0.5284, 0.4154], ["Si", 0.7499, 0.7104, 0.4202], ["Ge", 0.1359, 0.3603, 0.3801], ["Si", 0.3834, 0.1045, 0.3756], ["Ge", 0.1173, 0.8693, 0.3825], ["Si", 0.375, 0.6524, 0.3822], ["Ge", 0.6101, 0.3728, 0.375], ["Si", 0.8734, 0.1401, 0.3793], ["Ge", 0.6385, 0.8662, 0.3807], ["Si", 0.8887, 0.6157, 0.376], ["Si", 0.0005, 0.2526, 0.3352], ["Ge", 0.2463, 0.9889, 0.3351], ["Si", 0.0003, 0.7503, 0.3349], ["Ge", 0.2599, 0.5056, 0.3382], ["Si", 0.4915, 0.2433, 0.3335], ["Ge", 0.7568, 0.0029, 0.3363], ["Si", 0.5022, 0.7527, 0.3357], ["Ge", 0.7503, 0.4969, 0.3346], ["Si", 0.1236, 0.1264, 0.293], ["Si", 0.3764, 0.3736, 0.293], ["Si", 0.1236, 0.6264, 0.293], ["Si", 0.3764, 0.8736, 0.293], ["Si", 0.6236, 0.1264, 0.293], ["Si", 0.8764, 0.3736, 0.293], ["Si", 0.6236, 0.6264, 0.293], ["Si", 0.8764, 0.8736, 0.293], ["Si", 0.9986, 0.0014, 0.252], ["Si", 0.2514, 0.2486, 0.252], ["Si", 0.9986, 0.5014, 0.252], ["Si", 0.2514, 0.7486, 0.252], ["Si", 0.4986, 0.0014, 0.252], ["Si", 0.7514, 0.2486, 0.252], ["Si", 0.4986, 0.5014, 0.252], ["Si", 0.7514, 0.7486, 0.252], ["Ge", 0.1236, 0.3736, 0.2102], ["Si", 0.3764, 0.1264, 0.2102], ["Ge", 0.1236, 0.8736, 0.2102], ["Si", 0.3764, 0.6264, 0.2102], ["Ge", 0.6236, 0.3736, 0.2102], ["Si", 0.8764, 0.1264, 0.2102], ["Ge", 0.6236, 0.8736, 0.2102], ["Si", 0.8764, 0.6264, 0.2102], ["Si", 0.9986, 0.2486, 0.1674], ["Ge", 0.2514, 0.0014, 0.1674], ["Si", 0.9986, 0.7486, 0.1674], ["Ge", 0.2514, 0.5014, 0.1674], ["Si", 0.4986, 0.2486, 0.1674], ["Ge", 0.7514, 0.0014, 0.1674], ["Si", 0.4986, 0.7486, 0.1674], ["Ge", 0.7514, 0.5014, 0.1674], ["Si", 0.1236, 0.1264, 0.1256], ["Si", 0.3764, 0.3736, 0.1256], ["Si", 0.1236, 0.6264, 0.1256], ["Si", 0.3764, 0.8736, 0.1256], ["Si", 0.6236, 0.1264, 0.1256], ["Si", 0.8764, 0.3736, 0.1256], ["Si", 0.6236, 0.6264, 0.1256], ["Si", 0.8764, 0.8736, 0.1256], ["Si", 0.0042, 0.9964, 0.0861], ["Si", 0.2495, 0.2509, 0.0864], ["Si", 0.9904, 0.5067, 0.0828], ["Si", 0.2515, 0.7493, 0.0826], ["Si", 0.5018, 0.0006, 0.0836], ["Si", 0.7467, 0.253, 0.0831], ["Si", 0.4936, 0.5047, 0.0833], ["Si", 0.7478, 0.7525, 0.0836], ["Ge", 0.1146, 0.3679, 0.0458], ["Si", 0.3799, 0.1361, 0.0441], ["Ge", 0.1236, 0.874, 0.0396], ["Si", 0.3816, 0.6377, 0.0387], ["Ge", 0.6128, 0.3771, 0.0386], ["Si", 0.8784, 0.1197, 0.0475], ["Ge", 0.6058, 0.8588, 0.0398], ["Si", 0.8703, 0.6376, 0.0373], ["Si", 0.018, 0.2176, 0.0064], ["Ge", 0.2416, 0.0321, 0.0011], ["Si", 0.9781, 0.7814, 0.9951], ["Ge", 0.2556, 0.4833, 0.0063], ["Si", 0.4607, 0.2766, 0.9966], ["Ge", 0.7645, 0.9801, 0.0065], ["Si", 0.4888, 0.7422, 0.9802], ["Ge", 0.7061, 0.5372, 0.997], ["O", 0.3465, 0.489, 0.8138], ["Ga", 0.6974, 0.34, 0.6412], ["O", 0.7346, 0.3063, 0.8882], ["O", 0.2006, 0.8137, 0.8936], ["Ga", 0.1427, 0.0417, 0.6449], ["O", 0.8745, 0.881, 0.9813], ["Ga", 0.3992, 0.308, 0.9037], ["O", 0.4011, 0.8597, 0.6169], ["O", 0.4559, 0.189, 0.8691], ["Zr", 0.787, 0.4929, 0.481], ["O", 0.9315, 0.2763, 0.9711], ["Ga", 0.7988, 0.669, 0.7465], ["O", 0.6822, 0.867, 0.6386], ["O", 0.0623, 0.0103, 0.7205], ["O", 0.4759, 0.1224, 0.584], ["O", 0.7447, 0.2515, 0.5856], ["Ga", 0.2101, 0.2552, 0.7135], ["O", 0.299, 0.4072, 0.7123], ["O", 0.1704, 0.978, 0.7949], ["Ga", 0.9945, 0.8224, 0.596], ["O", 0.7037, 0.8153, 0.8562], ["Ga", 0.2501, 0.7732, 0.6396], ["O", 0.0539, 0.7328, 0.9562], ["Zr", 0.0955, 0.8855, 0.8445], ["O", 0.8147, 0.7225, 0.4667], ["Ga", 0.724, 0.8719, 0.6911], ["Ga", 0.0643, 0.4505, 0.527], ["Ga", 0.3618, 0.9878, 0.5824], ["O", 0.9352, 0.8078, 0.8649], ["Zr", 0.2309, 0.9365, 0.7395], ["O", 0.0374, 0.3295, 0.578], ["O", 0.54, 0.872, 0.9574], ["Zr", 0.5522, 0.5367, 0.8212], ["Zr", 0.0856, 0.454, 0.9087], ["O", 0.0921, 0.778, 0.4706], ["Ga", 0.2712, 0.4911, 0.6618], ["O", 0.0721, 0.2852, 0.7428], ["O", 0.3032, 0.7412, 0.475], ["O", 0.4473, 0.1655, 0.6729], ["O", 0.1003, 0.4662, 0.6532], ["O", 0.2044, 0.5764, 0.8877], ["Ga", 0.7161, 0.1705, 0.7283], ["Zr", 0.9525, 0.5885, 0.6556], ["O", 0.9443, 0.5161, 0.8708], ["O", 0.6038, 0.3658, 0.8168], ["O", 0.9192, 0.6937, 0.7883], ["O", 0.7028, 0.2911, 0.6921], ["O", 0.3591, 0.7268, 0.9542], ["Zr", 0.5683, 0.7895, 0.603], ["O", 0.452, 0.681, 0.85], ["O", 0.7475, 0.3318, 0.4577], ["Zr", 0.6007, 0.1934, 0.8319], ["Zr", 0.8826, 0.3218, 0.8414], ["Ga", 0.584, 0.2426, 0.5694], ["O", 0.6708, 0.5205, 0.5259], ["O", 0.4436, 0.9341, 0.8833], ["O", 0.1276, 0.786, 0.7358], ["O", 0.3262, 0.2196, 0.4556], ["O", 0.0864, 0.7113, 0.6627], ["Zr", 0.0118, 0.1074, 0.7729], ["Ga", 0.3932, 0.2189, 0.6246], ["O", 0.6856, 0.5621, 0.8673], ["Ga", 0.5118, 0.7755, 0.7539], ["O", 0.3226, 0.9081, 0.5347], ["Zr", 0.3627, 0.3561, 0.4898], ["O", 0.8991, 0.0603, 0.9038], ["O", 0.7061, 0.0785, 0.9629], ["O", 0.226, 0.3161, 0.8961], ["O", 0.0436, 0.2247, 0.8239], ["Ga", 0.0802, 0.682, 0.7747], ["O", 0.926, 0.9752, 0.4574], ["O", 0.1549, 0.5935, 0.4291], ["O", 0.329, 0.0202, 0.9527], ["O", 0.6507, 0.5965, 0.4349], ["O", 0.6255, 0.1289, 0.4339], ["O", 0.9494, 0.984, 0.8162], ["O", 0.9904, 0.2902, 0.8952], ["Zr", 0.8144, 0.9745, 0.8594], ["O", 0.2925, 0.1226, 0.735], ["O", 0.8909, 0.4154, 0.7918], ["O", 0.1214, 0.5988, 0.5416], ["O", 0.4355, 0.6545, 0.5409], ["O", 0.4441, 0.6211, 0.7594], ["O", 0.8356, 0.4371, 0.6292], ["O", 0.5472, 0.3522, 0.6136], ["Ga", 0.871, 0.3634, 0.5795], ["O", 0.8993, 0.5489, 0.7171], ["Ga", 0.0271, 0.8555, 0.6901], ["O", 0.6996, 0.6225, 0.7934], ["O", 0.136, 0.5316, 0.7601], ["O", 0.8996, 0.6952, 0.6115], ["Ga", 0.2934, 0.6264, 0.844], ["O", 0.4931, 0.9416, 0.4611], ["O", 0.2187, 0.9141, 0.6727], ["O", 0.599, 0.6128, 0.608], ["O", 0.491, 0.2189, 0.9503], ["O", 0.8946, 0.4414, 0.5312], ["O", 0.8589, 0.145, 0.7504], ["O", 0.2014, 0.3831, 0.5087], ["Ga", 0.2889, 0.9477, 0.905], ["O", 0.5774, 0.1621, 0.7668], ["Zr", 0.5358, 0.0317, 0.9299], ["O", 0.257, 0.0964, 0.6071], ["O", 0.7465, 0.4529, 0.9523], ["Zr", 0.4791, 0.0742, 0.7217], ["O", 0.6525, 0.0526, 0.8809], ["O", 0.5935, 0.6356, 0.972], ["O", 0.1648, 0.5208, 0.9606], ["O", 0.1226, 0.1345, 0.984], ["Zr", 0.4565, 0.8219, 0.5051], ["O", 0.6576, 0.0188, 0.7079], ["O", 0.1779, 0.7287, 0.8181], ["Ga", 0.1274, 0.322, 0.6234], ["O", 0.9683, 0.4875, 0.4624], ["O", 0.4526, 0.4745, 0.4563], ["O", 0.359, 0.3761, 0.9811], ["O", 0.168, 0.0388, 0.8772], ["O", 0.9933, 0.8387, 0.5381], ["O", 0.1662, 0.8074, 0.5909], ["O", 0.1325, 0.2037, 0.6642], ["Ga", 0.9367, 0.832, 0.4841], ["Ga", 0.9944, 0.4334, 0.7496], ["Ga", 0.6505, 0.4503, 0.9079], ["Zr", 0.8279, 0.6627, 0.8449], ["Zr", 0.5329, 0.5207, 0.5627], ["O", 0.2952, 0.3582, 0.6235], ["O", 0.5231, 0.8798, 0.7968], ["O", 0.7872, 0.1612, 0.8292], ["Zr", 0.8211, 0.1979, 0.9312], ["O", 0.6569, 0.7513, 0.7251], ["O", 0.5796, 0.8605, 0.5476], ["O", 0.0014, 0.9474, 0.6369], ["O", 0.4899, 0.4429, 0.8937], ["O", 0.1238, 0.1094, 0.4333], ["O", 0.4147, 0.8985, 0.7262], ["O", 0.4885, 0.3382, 0.5353], ["Ga", 0.1228, 0.1966, 0.8734], ["Ga", 0.311, 0.5128, 0.759], ["Ga", 0.5326, 0.8316, 0.8493], ["O", 0.3353, 0.6353, 0.6519], ["Zr", 0.1741, 0.7595, 0.5284], ["Ga", 0.2058, 0.6901, 0.9357], ["O", 0.8723, 0.7987, 0.7044]]}, "definitions": "The barrier for holes is the channel's valence edge less the insulator's, and that for electrons is the insulator's conduction edge less the channel's. By our own rule, the glass's valence edge passes over one filled level for every 20 anions, which in oxides usually puts it 0.2 to 0.7 eV under the highest, and with nitrogen can put it further. Its conduction edge passes over up to as many empty levels that are spread over fewer than ten atoms.", "run_times": ["r²SCAN and HSE06 on the channel's crystal in our DFT code (8 atoms): 120 s on 16 vCPUs (Intel Xeon).", "melt, quench and vibrations of the glass with PET-MAD, 6 runs (108 atoms): 845 to 2,530 s each on 4 vCPUs (AMD EPYC, Intel Xeon).", "r²SCAN relaxation of the glass in our DFT code, 6 runs (108 atoms): 100 to 278 s each on 16 vCPUs (AMD EPYC, Intel Xeon).", "levels of the glass in our DFT code, once with HSE06 and twice with dielectric-dependent PBE0, 6 runs (108 atoms): 224 to 487 s each on 16 vCPUs (AMD EPYC, Intel Xeon).", "melt and quench of the insulator on the channel with PET-MAD, 10 runs (231 atoms): 734 to 1,105 s each on 16 vCPUs (AMD EPYC, Intel Xeon).", "r²SCAN relaxation of the stack in our DFT code, 10 runs (231 atoms): 172 to 431 s each on 16 vCPUs (Intel Xeon)."]}